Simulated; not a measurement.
{"formula": "UO2", "space_group": "Fm-3m", "property": "relaxed structure and ground state", "method": {"name": "PBE+D3", "program": "dft", "in_general": "The crystal is relaxed with density functional theory in a plane-wave PAW code, using PBE+D3, with spin. That is PBE, a GGA functional, with the D3(BJ) correction for dispersion forces. DFT starts from a learned potential's guess (PET-MAD or PET-OMat) where that lies near the starting structure, and from the starting structure too where the guess goes far. A few collinear magnetic orders are tried wherever a moment survives, and the relaxation keeps the starting symmetry unless such an order lowers it. All this is at 0 K, for perfectly ordered crystals, without zero-point energy, spin–orbit coupling or a Hubbard U.", "caveats": ["The moments on uranium are the spins alone, without the orbital moment, which opposes the spin and is usually as large or larger. The real moments on uranium, and their order, may be quite different, or they may vanish.", "The ground state's runs didn't search the filling of the open d or f shell, so a state of lower energy, perhaps with a gap, may have been missed."]}, "notes": ["The moments on uranium are the spins alone, without the orbital moment, which opposes the spin and is usually as large or larger. The real moments on uranium, and their order, may be quite different, or they may vanish.", "Uranium has no stable isotope, so this crystal is radioactive."], "caution": "Some of these results are doubtful; see the notes after them.", "values": {"volume_Å3_per_atom": 13.06, "density_g_per_cm3": 11.44, "formation_energy_eV_per_atom": -3.239, "band_gap_eV": 0.0, "magnetic_order": "ferromagnetic", "net_spin_moment_μB_per_formula_unit": 2.0, "largest_atomic_spin_moment_μB": 1.66}, "structure": {"cell": {"a": 5.392}, "sites": [["U", "4a", 0, 0, 0], ["O", "8c", 0.25, 0.25, 0.25]], "relaxed_in": "PBE+D3", "starting_structure": "a measured one from the Crystallography Open Database", "before_relaxation": {"space_group": "Fm-3m", "cell": {"a": 5.468}, "sites": [["U", "4a", 0, 0, 0], ["O", "8c", 0.25, 0.25, 0.25]]}}, "measured": ["Measured at an unlisted temperature: a = 5.468 Å (Wyckoff, Crystal Structures, volume 1, 1963; COD 9009049). The relaxed volume is 4.1% smaller."], "notes_on_the_results": {"notes": ["Relaxed UO₂: space group Fm-3m, 3 atoms in the primitive cell, 13.06 Å³ per atom, 11.44 g/cm³", "Neighbours: U has 8 O at 2.33 Å [UO₈ cube]. O has 4 U at 2.33 Å. The shortest U–U distance is 3.81 Å.", "Formation energy: −3.239 eV per atom, from α-U (space group Cmcm) and O₂ molecules.", "Magnetism: ferromagnetic, with a net moment of 2.00 μB per formula unit (μ₀M = 0.595 T). The moments within atomic spheres, whose radii are about 0.4 of each atom's shortest bond and so grow with it, are U 1.66, O −0.04 μB.", "This is the lowest state found from 15 collinear starts. On the structure relaxed from parallel spins, rougher runs with fewer k-points give the states these energies in meV per U, by the share of U–U pairs that are opposed: parallel, 0; 1/4 at 3.81 Å and half at 5.39 Å, +50; 1/3 at 3.81 Å and 1/3 at 5.39 Å, +80; half at 3.81 Å and all at 5.39 Å, +110. With each relaxed and with the full k-points, the best other state of short period lies 106 meV per U higher. An order that turns over less often, as with two layers up and two down, or unevenly, as with one spin in four, lies closer to parallel spins, at +48 meV per U with the full k-points, but isn't counted as the best other state. At least one more order whose period is longer than the shortest in its direction lies closer too, and isn't counted either. The list leaves out further states, from +140 up.", "The fillings of the 5f orbitals in these states weren't compared, so some of the difference between them may not be a coupling of the spins. A test from parallel spins can end in the filling that they have here, and so can't rule that out.", "Band gap (PBE+D3): none, so it is a metal. The density of states at the Fermi level, averaged over about 0.1 eV, is 1.74 per eV per atom. Its spin polarisation is 100%, in favour of the majority spin. It is a half-metal: the minority spin has a gap of 3.94 eV, with the Fermi level 3.58 eV above the gap's lower edge. But PBE puts the filled 5f levels of uranium too high and the empty ones too low, which can close a gap, and makes what is said of the two spins unreliable. Such salts are usually insulators, so the real crystal may well have a gap."], "on_the_method": {"caveats": ["Band gap (PBE+D3): none, so it is a metal. The density of states at the Fermi level, averaged over about 0.1 eV, is 1.74 per eV per atom. Its spin polarisation is 100%, in favour of the majority spin. It is a half-metal: the minority spin has a gap of 3.94 eV, with the Fermi level 3.58 eV above the gap's lower edge. But PBE puts the filled 5f levels of uranium too high and the empty ones too low, which can close a gap, and makes what is said of the two spins unreliable. Such salts are usually insulators, so the real crystal may well have a gap."]}}, "run_times": {"this_calculation": ["PBE+D3 single point, 20 runs: from 1 s (3 atoms, 6×6×6 k-mesh, spin-polarised) to 26 s (12 atoms, 675 k-points, spin-polarised) on 4 vCPUs (AMD EPYC), summing to 2.0 min.", "PBE+D3 relaxation, 3 runs (spin-polarised): from 5 s (3 atoms, 1,024 k-points, 5 steps) to 15 s (6 atoms, 500 k-points, 7 steps) on 4 vCPUs (AMD EPYC), summing to 30 s.", "PBE+D3 relaxation (12 atoms, 256 k-points, spin-polarised, 5 steps): 17 s on 16 vCPUs (Intel Xeon).", "PBE+D3 single point with band energies, 3 runs (3 atoms, 17×17×17 k-mesh, spin-polarised): from 5 s (bands at 15 k-points) to 9 s (bands at 177 k-points) on 4 vCPUs (AMD EPYC), summing to 20 s.", "s-dftd3, D3 dispersion energies at several volumes (3 atoms): 1 s on 4 vCPUs (Intel Xeon).", "Together these used 16 vCPU-minutes."]}}